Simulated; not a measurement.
{"formula": "AgGaO(SeO4)", "space_group": "C2/c", "property": "effective masses", "method": {"name": "r²SCAN without spin–orbit coupling or phonons, as the bare bands' conductivity masses, averaged over each edge's carriers at 300 K", "program": "The DFT code and BoltzTraP2 26.3.1"}, "notes": ["A carrier's mass is the harmonic mean over directions.", "The distance to the next band is the least at one k-point, among the states within 0.1 eV of the edge.", "Coordinates of k are in the reciprocal axes of the conventional cell.", "The remaining notes are on the crystal's structure and ground state.", "r²SCAN puts Cu's and Ag's filled d levels too high, so such a compound's gap is typically 0.8 to 1.5 eV too narrow, and can close."], "caution": "Some of these results are doubtful; see the notes after them.", "values": {"electron_mass_mₑ": 0.35, "electron_masses_by_direction_mₑ": {"along b": 0.32, "at 6° from the normal to the ab plane": 0.33, "at 6° from a": 0.41}, "electron_density_of_states_mass_mₑ": 0.34, "effective_density_of_conduction_states_at_300_K_per_cm3": 5.1e+18, "conduction_bottom_at": "Γ", "distance_to_the_next_conduction_band_eV": 1.75, "hole_mass_mₑ": 3.7, "hole_masses_by_direction_mₑ": {"along b": 2.3, "at 9° from c": 4.8, "at 9° from the normal to the bc plane": 6.3}, "hole_density_of_states_mass_mₑ": 3.7, "effective_density_of_valence_states_at_300_K_per_cm3": 1.8e+20, "valence_top_at": "zone-boundary point k = (0, 1, 0)", "distance_to_the_next_valence_band_eV": 0.32}, "structure": {"cell": {"a": 6.947, "b": 9.039, "c": 6.822, "beta": 112.84}, "sites": [["Ag", "4e", 0, 0.3259, 0.25], ["Ga", "4a", 0, 0, 0], ["Se", "4e", 0, 0.6802, 0.25], ["O", "4e", 0, 0.066, 0.25], ["O", "8f", 0.1053, 0.2142, 0.6194], ["O", "8f", 0.1775, 0.4274, 0.9231]], "relaxed_in": "r²SCAN", "starting_structure": "a calculated one from the Alexandria database"}, "ground_state": {"method": "r²SCAN", "program": "dft", "energy_above_hull_meV_per_atom": 62, "magnetic_order": "none"}, "notes_on_the_results": {"notes": ["The gap of these bands, 1.22 eV, is well under HSE06's with spin–orbit coupling, 2.47, so their edges may be other states than the real ones, or have other shapes."], "on_the_method": {"known_error": "We have no test on bands as narrow as its holes', whose masses depend strongly on the functional, and whose real carriers often hop as small polarons."}}, "run_times": {"this_property": ["r²SCAN single point with band energies, 5 runs (16 atoms, 45 k-points): from 8 s (bands at 88 k-points) to 21 s (bands at 320 k-points) on 16 vCPUs (AMD EPYC), summing to 68 s.", "BoltzTraP2, band interpolation and Boltzmann transport (16 atoms, 3 bands, 485 irreducible k-points): 6 s on 4 vCPUs (AMD EPYC).", "Together these used 19 vCPU-minutes."]}}